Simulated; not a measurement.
{"material": "amorphous Ga₀.₇Sc₀.₃O₁.₂₉N₀.₁₄ on Si", "family": "amorphous insulators on silicon, germanium and other cubic channels", "design": {"channel": "Si", "host": "Ga", "guest": "Sc", "share": 0.3, "nitrogen": 0.1}, "what": "one periodic stack of amorphous Ga₀.₇Sc₀.₃O₁.₂₉N₀.₁₄ and Si(001), with two interfaces", "formula": "Ga37Sc16N9O82Si88", "method": "A stack is periodic, with two abrupt interfaces on Si(001), and has no native oxide, interlayer, hydrogen or fixed charge. The insulator has just enough extra anions to take the electrons of the faces' cut bonds. The insulator was melted and quenched between the faces by the learned potential PET-MAD, with every mass set to 25 u, under restraints that keep the channel whole, its back bonds free of anions, the anions apart and the film unpolarised. Then r²SCAN relaxed it for up to about eight steps at one k-point, with the channel's inner planes held, and lined up the two sides by the potentials at their atoms. The insulator's edges are medians over 6 cells of the glass alone, which PET-MAD quenched and r²SCAN relaxed. They are from PBE0 with 1/ε∞ of exact exchange, in one snapshot of PET-MAD's zero-point and 300 K vibrations. The channel's edges are HSE06's at r²SCAN's lattice, with the valence edge raised as spin–orbit coupling raises r²SCAN's. The code is our DFT code, but for the channel's lattice and spin–orbit shift and the glass's ε∞, which are VASP's.", "check_against_measurements": {"summary": "This method failed its check, against internal photoemission from one group on 12 channels and photoemission from seven groups on silicon. Between channels, a change in the insulator's conduction edge over the channel's valence edge was 0.68 eV off (root mean square), where 0.5 was allowed and predicting no change gives 0.70. A change of insulator was 0.69 eV off for electrons, against 0.64, and 0.87 for holes, against 0.92. Without silica, both were about twice as far off as predicting no change. Against internal photoemission, the conduction edges of insulators other than silica lay 0.5 eV too low on silicon, on average, and 0.5 eV too high on germanium. Barriers for holes were 0.7 eV too high on average, and Al₂O₃'s and HfO₂'s on silicon 0.9 to 2.3 eV too high. Nine of the alloy channels weren't compared, SiGe among them. The channel's gap, which the barrier for electrons subtracts, is unchecked, as are the density, the permittivity and the bonds.", "properties": {}}, "caveats": ["The potential feels no long-range field, and it sets where the ions near the interface end up, and so the interface's dipole. Melting eight pairs again in r²SCAN moved their mean barriers by up to 0.7 eV, and the standard errors leave that out.", "A stack has a gap if r²SCAN gives it over 0.3 eV at its one k-point. The others are averaged in, and the mean is unsound if they are the majority.", "By our own rule, a cell is partly crystallised if its cations' strongest Bragg peak is over half a perfect crystal's. Glassy ones have 0.15 to 0.4 of it, and some lie between.", "The hybrid's gaps of these glasses can miss those of real films by about 2 eV either way. Silica's is 9.9 eV against a measured 8.9 (Afanas'ev and Stesmans, 2000)."], "this_stack": {"electron_barrier_ev": null, "hole_barrier_ev": null, "r2scan_gap_at_one_k_point_ev": 0.028}, "mean_of_all_stacks": {"electron_barrier_ev": null, "hole_barrier_ev": null, "percent_with_a_gap": 10.0}, "partly_crystallised": false, "strongest_bragg_peak_of_the_cations": 0.328, "mean_atom_of_the_channel_faces": {"bonds_to_insulator_anions": 2.062, "bonds_to_insulator_cations": 0.125, "bonds_along_the_face": 0.0, "share_with_under_four_bonds": 0.0}, "largest_force_left_ev_angstrom": 0.083, "quench_ps": 14.1, "structure_from_learned_potential": {"lattice_angstrom": [[10.88, 0.0, 0.0], [0.0, 10.88, 0.0], [0.0, 0.0, 32.116]], "sites_fractional": [["Si", 0.9741, 0.9733, 0.4278], ["Si", 0.2774, 0.2777, 0.4327], ["Si", 0.9722, 0.4939, 0.422], ["Si", 0.2889, 0.7621, 0.4272], ["Si", 0.4892, 0.9841, 0.4219], ["Si", 0.7752, 0.2728, 0.4221], ["Si", 0.4938, 0.4796, 0.4273], ["Si", 0.7578, 0.7799, 0.4209], ["Si", 0.1305, 0.3805, 0.3869], ["Si", 0.3714, 0.1309, 0.3859], ["Si", 0.1309, 0.8709, 0.3875], ["Si", 0.3832, 0.6199, 0.3824], ["Si", 0.6262, 0.3729, 0.3814], ["Si", 0.8789, 0.1206, 0.383], ["Si", 0.6257, 0.8854, 0.3763], ["Si", 0.8662, 0.6315, 0.38], ["Si", 0.0063, 0.2514, 0.3417], ["Si", 0.2481, 0.0013, 0.3421], ["Si", 0.0041, 0.7529, 0.3407], ["Si", 0.2513, 0.5002, 0.3404], ["Si", 0.4987, 0.2476, 0.3402], ["Si", 0.7555, 0.0066, 0.3372], ["Si", 0.5017, 0.7482, 0.3386], ["Si", 0.7465, 0.5007, 0.3384], ["Si", 0.125, 0.125, 0.2964], ["Si", 0.375, 0.375, 0.2964], ["Si", 0.125, 0.625, 0.2964], ["Si", 0.375, 0.875, 0.2964], ["Si", 0.625, 0.125, 0.2964], ["Si", 0.875, 0.375, 0.2964], ["Si", 0.625, 0.625, 0.2964], ["Si", 0.875, 0.875, 0.2964], ["Si", 0.0, 0.0, 0.2541], ["Si", 0.25, 0.25, 0.2541], ["Si", 0.0, 0.5, 0.2541], ["Si", 0.25, 0.75, 0.2541], ["Si", 0.5, 0.0, 0.2541], ["Si", 0.75, 0.25, 0.2541], ["Si", 0.5, 0.5, 0.2541], ["Si", 0.75, 0.75, 0.2541], ["Si", 0.125, 0.375, 0.2117], ["Si", 0.375, 0.125, 0.2117], ["Si", 0.125, 0.875, 0.2117], ["Si", 0.375, 0.625, 0.2117], ["Si", 0.625, 0.375, 0.2117], ["Si", 0.875, 0.125, 0.2117], ["Si", 0.625, 0.875, 0.2117], ["Si", 0.875, 0.625, 0.2117], ["Si", 0.0, 0.25, 0.1694], ["Si", 0.25, 0.0, 0.1694], ["Si", 0.0, 0.75, 0.1694], ["Si", 0.25, 0.5, 0.1694], ["Si", 0.5, 0.25, 0.1694], ["Si", 0.75, 0.0, 0.1694], ["Si", 0.5, 0.75, 0.1694], ["Si", 0.75, 0.5, 0.1694], ["Si", 0.125, 0.125, 0.127], ["Si", 0.375, 0.375, 0.127], ["Si", 0.125, 0.625, 0.127], ["Si", 0.375, 0.875, 0.127], ["Si", 0.625, 0.125, 0.127], ["Si", 0.875, 0.375, 0.127], ["Si", 0.625, 0.625, 0.127], ["Si", 0.875, 0.875, 0.127], ["Si", 0.0033, 0.9997, 0.0828], ["Si", 0.2512, 0.2466, 0.0827], ["Si", 0.0048, 0.4982, 0.0849], ["Si", 0.2472, 0.7486, 0.0837], ["Si", 0.4994, 0.0044, 0.0838], ["Si", 0.7538, 0.2424, 0.0814], ["Si", 0.5047, 0.4984, 0.0833], ["Si", 0.752, 0.7476, 0.0837], ["Si", 0.1231, 0.3736, 0.0401], ["Si", 0.3809, 0.1297, 0.0392], ["Si", 0.1258, 0.8745, 0.0391], ["Si", 0.3762, 0.6253, 0.0419], ["Si", 0.6325, 0.3736, 0.0391], ["Si", 0.8814, 0.1152, 0.0361], ["Si", 0.6307, 0.8806, 0.0427], ["Si", 0.8896, 0.6268, 0.0424], ["Si", 0.9848, 0.2692, 0.9938], ["Si", 0.268, 0.9861, 0.9975], ["Si", 0.9873, 0.7647, 0.9941], ["Si", 0.273, 0.4765, 0.0001], ["Si", 0.4982, 0.3152, 0.9837], ["Si", 0.7758, 0.9641, 0.9933], ["Si", 0.4772, 0.783, 0.004], ["Si", 0.7891, 0.484, 0.0007], ["Ga", 0.6071, 0.5922, 0.943], ["O", 0.4254, 0.9449, 0.5927], ["O", 0.2526, 0.3023, 0.8971], ["O", 0.3627, 0.239, 0.7253], ["O", 0.58, 0.7314, 0.6384], ["Sc", 0.1776, 0.6326, 0.9092], ["O", 0.1572, 0.8884, 0.6201], ["O", 0.7092, 0.6588, 0.7335], ["N", 0.8671, 0.7191, 0.6338], ["O", 0.3981, 0.2565, 0.5507], ["Sc", 0.8543, 0.5635, 0.7552], ["Ga", 0.0173, 0.5064, 0.5182], ["Ga", 0.894, 0.3979, 0.6691], ["O", 0.8202, 0.2534, 0.6906], ["O", 0.1274, 0.0444, 0.7156], ["O", 0.9381, 0.8767, 0.5453], ["O", 0.6361, 0.8546, 0.7905], ["O", 0.8811, 0.3741, 0.9847], ["Ga", 0.7424, 0.8209, 0.7491], ["O", 0.5657, 0.0031, 0.4659], ["Ga", 0.291, 0.1735, 0.8622], ["O", 0.003, 0.2484, 0.8593], ["O", 0.2754, 0.475, 0.7637], ["O", 0.6241, 0.1235, 0.72], ["O", 0.5235, 0.4466, 0.9569], ["O", 0.5623, 0.5294, 0.4691], ["O", 0.2041, 0.3976, 0.6899], ["Ga", 0.9492, 0.2991, 0.8073], ["O", 0.4111, 0.5309, 0.5424], ["O", 0.1649, 0.2814, 0.5695], ["Ga", 0.2028, 0.32, 0.6377], ["Sc", 0.7253, 0.0821, 0.6729], ["O", 0.8992, 0.0206, 0.6919], ["O", 0.7534, 0.4461, 0.8513], ["Sc", 0.9955, 0.1756, 0.7026], ["N", 0.8667, 0.8481, 0.9732], ["Sc", 0.363, 0.4491, 0.8183], ["O", 0.5663, 0.8929, 0.8923], ["O", 0.2931, 0.4492, 0.6123], ["O", 0.5086, 0.2157, 0.9468], ["N", 0.5266, 0.5643, 0.796], ["Ga", 0.3579, 0.4154, 0.7151], ["O", 0.0296, 0.2787, 0.6471], ["O", 0.1025, 0.788, 0.695], ["O", 0.1719, 0.049, 0.8669], ["Ga", 0.5591, 0.2408, 0.5724], ["Ga", 0.8199, 0.5846, 0.5944], ["Sc", 0.0286, 0.7654, 0.5901], ["Ga", 0.2672, 0.9052, 0.575], ["O", 0.8538, 0.4289, 0.6143], ["O", 0.5032, 0.377, 0.8584], ["O", 0.5562, 0.171, 0.6252], ["Ga", 0.4612, 0.7606, 0.8879], ["O", 0.936, 0.6312, 0.5505], ["Ga", 0.501, 0.7335, 0.7879], ["O", 0.4012, 0.0533, 0.8802], ["O", 0.4242, 0.8088, 0.8308], ["Ga", 0.4249, 0.0694, 0.634], ["N", 0.4944, 0.5023, 0.6975], ["O", 0.2047, 0.015, 0.9513], ["Ga", 0.2607, 0.1666, 0.53], ["N", 0.4097, 0.855, 0.4379], ["Ga", 0.433, 0.1903, 0.7753], ["O", 0.761, 0.559, 0.9578], ["Ga", 0.8976, 0.5352, 0.8625], ["Sc", 0.0242, 0.0839, 0.9009], ["O", 0.7029, 0.1627, 0.5529], ["Ga", 0.5734, 0.5269, 0.526], ["O", 0.5361, 0.7322, 0.9616], ["O", 0.718, 0.9561, 0.6215], ["O", 0.6348, 0.3804, 0.5463], ["O", 0.2326, 0.2323, 0.4782], ["O", 0.2797, 0.169, 0.6444], ["Ga", 0.9964, 0.6606, 0.6726], ["O", 0.3787, 0.8868, 0.986], ["Ga", 0.0877, 0.341, 0.9007], ["Ga", 0.2793, 0.1104, 0.7011], ["O", 0.6862, 0.7504, 0.4662], ["O", 0.6886, 0.8758, 0.5398], ["O", 0.2932, 0.7866, 0.9033], ["Ga", 0.5069, 0.9482, 0.7263], ["Sc", 0.9835, 0.2788, 0.5821], ["O", 0.7281, 0.2382, 0.4682], ["Ga", 0.763, 0.2923, 0.5191], ["O", 0.8015, 0.2267, 0.795], ["N", 0.3785, 0.9742, 0.6834], ["Sc", 0.558, 0.811, 0.5788], ["N", 0.9642, 0.5201, 0.7048], ["Ga", 0.2479, 0.8524, 0.669], ["O", 0.0369, 0.4983, 0.8928], ["Ga", 0.3074, 0.6537, 0.5199], ["Sc", 0.1079, 0.4361, 0.7438], ["Sc", 0.6586, 0.2767, 0.8377], ["O", 0.6307, 0.1149, 0.8593], ["O", 0.0316, 0.2736, 0.7551], ["O", 0.2372, 0.7273, 0.5682], ["O", 0.568, 0.2895, 0.7812], ["Sc", 0.8082, 0.7543, 0.5167], ["O", 0.0443, 0.7175, 0.9477], ["Sc", 0.7906, 0.0077, 0.5671], ["Ga", 0.5325, 0.84, 0.4816], ["O", 0.9095, 0.8055, 0.7491], ["Ga", 0.2509, 0.6127, 0.616], ["O", 0.3208, 0.2525, 0.8129], ["O", 0.3499, 0.3479, 0.9909], ["O", 0.4529, 0.0241, 0.7756], ["O", 0.4669, 0.775, 0.7311], ["Ga", 0.6023, 0.5304, 0.8484], ["N", 0.2103, 0.0058, 0.5336], ["O", 0.7401, 0.4255, 0.7429], ["O", 0.8798, 0.378, 0.4297], ["O", 0.2876, 0.5342, 0.8659], ["O", 0.086, 0.6175, 0.625], ["O", 0.3297, 0.7054, 0.6555], ["O", 0.6907, 0.6323, 0.5548], ["Ga", 0.8991, 0.798, 0.9163], ["O", 0.8739, 0.8618, 0.4411], ["O", 0.9428, 0.9394, 0.8912], ["N", 0.5282, 0.6052, 0.8921], ["Ga", 0.2732, 0.953, 0.9025], ["O", 0.0322, 0.2373, 0.9452], ["O", 0.7159, 0.0393, 0.9554], ["O", 0.2444, 0.6958, 0.4702], ["O", 0.6764, 0.8993, 0.7009], ["Ga", 0.0057, 0.9107, 0.7182], ["Ga", 0.596, 0.5186, 0.7444], ["O", 0.0052, 0.039, 0.4714], ["O", 0.3862, 0.3803, 0.4405], ["O", 0.4618, 0.763, 0.527], ["Ga", 0.7276, 0.8075, 0.653], ["Ga", 0.7084, 0.2552, 0.7463], ["O", 0.9159, 0.3679, 0.5311], ["Sc", 0.5781, 0.0667, 0.9181], ["O", 0.8596, 0.691, 0.8744], ["O", 0.9482, 0.1139, 0.5612], ["Ga", 0.2964, 0.4042, 0.5556], ["Sc", 0.3948, 0.4362, 0.9095], ["O", 0.986, 0.5642, 0.4667], ["O", 0.2541, 0.5264, 0.9513], ["Ga", 0.0414, 0.0091, 0.5253], ["Ga", 0.479, 0.669, 0.6832], ["O", 0.9619, 0.4772, 0.8015], ["Sc", 0.5381, 0.9621, 0.8346], ["O", 0.1826, 0.5095, 0.5292]]}, "structure_after_r2scan": {"lattice_angstrom": [[10.88, 0.0, 0.0], [0.0, 10.88, 0.0], [0.0, 0.0, 32.116]], "sites_fractional": [["Si", 0.9687, 0.975, 0.4275], ["Si", 0.2739, 0.2823, 0.428], ["Si", 0.961, 0.4956, 0.4224], ["Si", 0.2775, 0.7599, 0.4252], ["Si", 0.4787, 0.9858, 0.4232], ["Si", 0.7707, 0.2717, 0.4214], ["Si", 0.4898, 0.4795, 0.4252], ["Si", 0.752, 0.7839, 0.4205], ["Si", 0.123, 0.3862, 0.3867], ["Si", 0.3679, 0.1324, 0.3846], ["Si", 0.1243, 0.8721, 0.3872], ["Si", 0.3796, 0.6211, 0.3821], ["Si", 0.624, 0.373, 0.3808], ["Si", 0.8756, 0.1211, 0.3827], ["Si", 0.6188, 0.891, 0.3775], ["Si", 0.8594, 0.6336, 0.3799], ["Si", 0.0044, 0.2514, 0.3414], ["Si", 0.2458, 0.9998, 0.3415], ["Si", 0.001, 0.7519, 0.3403], ["Si", 0.2502, 0.4998, 0.3399], ["Si", 0.4982, 0.247, 0.3394], ["Si", 0.7534, 0.0051, 0.3372], ["Si", 0.5011, 0.7487, 0.3387], ["Si", 0.7452, 0.4998, 0.3379], ["Si", 0.125, 0.125, 0.2964], ["Si", 0.375, 0.375, 0.2964], ["Si", 0.125, 0.625, 0.2964], ["Si", 0.375, 0.875, 0.2964], ["Si", 0.625, 0.125, 0.2964], ["Si", 0.875, 0.375, 0.2964], ["Si", 0.625, 0.625, 0.2964], ["Si", 0.875, 0.875, 0.2964], ["Si", 0.0, 0.0, 0.2541], ["Si", 0.25, 0.25, 0.2541], ["Si", 0.0, 0.5, 0.2541], ["Si", 0.25, 0.75, 0.2541], ["Si", 0.5, 0.0, 0.2541], ["Si", 0.75, 0.25, 0.2541], ["Si", 0.5, 0.5, 0.2541], ["Si", 0.75, 0.75, 0.2541], ["Si", 0.125, 0.375, 0.2117], ["Si", 0.375, 0.125, 0.2117], ["Si", 0.125, 0.875, 0.2117], ["Si", 0.375, 0.625, 0.2117], ["Si", 0.625, 0.375, 0.2117], ["Si", 0.875, 0.125, 0.2117], ["Si", 0.625, 0.875, 0.2117], ["Si", 0.875, 0.625, 0.2117], ["Si", 0.0, 0.25, 0.1694], ["Si", 0.25, 0.0, 0.1694], ["Si", 0.0, 0.75, 0.1694], ["Si", 0.25, 0.5, 0.1694], ["Si", 0.5, 0.25, 0.1694], ["Si", 0.75, 0.0, 0.1694], ["Si", 0.5, 0.75, 0.1694], ["Si", 0.75, 0.5, 0.1694], ["Si", 0.125, 0.125, 0.127], ["Si", 0.375, 0.375, 0.127], ["Si", 0.125, 0.625, 0.127], ["Si", 0.375, 0.875, 0.127], ["Si", 0.625, 0.125, 0.127], ["Si", 0.875, 0.375, 0.127], ["Si", 0.625, 0.625, 0.127], ["Si", 0.875, 0.875, 0.127], ["Si", 0.002, 0.0002, 0.0829], ["Si", 0.248, 0.2509, 0.0834], ["Si", 0.0019, 0.4992, 0.0846], ["Si", 0.2468, 0.7485, 0.0844], ["Si", 0.5005, 0.0044, 0.0854], ["Si", 0.7516, 0.244, 0.0814], ["Si", 0.5029, 0.4985, 0.0837], ["Si", 0.752, 0.7484, 0.0844], ["Si", 0.1187, 0.3728, 0.0395], ["Si", 0.3743, 0.1253, 0.0431], ["Si", 0.1247, 0.8727, 0.0401], ["Si", 0.3741, 0.6246, 0.0427], ["Si", 0.627, 0.3743, 0.0392], ["Si", 0.8769, 0.115, 0.0365], ["Si", 0.6302, 0.8825, 0.0448], ["Si", 0.8843, 0.627, 0.042], ["Si", 0.9779, 0.2668, 0.9946], ["Si", 0.2734, 0.9798, 0.0008], ["Si", 0.9816, 0.7672, 0.9956], ["Si", 0.2679, 0.4792, 0.0012], ["Si", 0.4952, 0.3168, 0.9834], ["Si", 0.7676, 0.9678, 0.9946], ["Si", 0.4826, 0.7794, 0.0071], ["Si", 0.7826, 0.4846, 0.0007], ["Ga", 0.5993, 0.5903, 0.9421], ["O", 0.4175, 0.9336, 0.5912], ["O", 0.2341, 0.3078, 0.8974], ["O", 0.3425, 0.24, 0.7248], ["O", 0.5719, 0.734, 0.6378], ["Sc", 0.1597, 0.6337, 0.91], ["O", 0.1489, 0.8826, 0.6163], ["O", 0.6926, 0.6606, 0.7372], ["N", 0.856, 0.7163, 0.632], ["O", 0.3832, 0.2422, 0.5485], ["Sc", 0.8412, 0.5676, 0.7555], ["Ga", 0.9988, 0.5001, 0.5173], ["Ga", 0.8777, 0.3966, 0.6696], ["O", 0.7996, 0.2542, 0.6933], ["O", 0.112, 0.0488, 0.7175], ["O", 0.9345, 0.8729, 0.5434], ["O", 0.6212, 0.8576, 0.7908], ["O", 0.8751, 0.3731, 0.9868], ["Ga", 0.7284, 0.8247, 0.7491], ["O", 0.5443, 0.0007, 0.47], ["Ga", 0.2701, 0.1755, 0.8635], ["O", 0.9773, 0.2561, 0.8585], ["O", 0.2634, 0.4733, 0.7618], ["O", 0.6042, 0.1191, 0.7207], ["O", 0.5224, 0.437, 0.9521], ["O", 0.5603, 0.5291, 0.4669], ["O", 0.1946, 0.4024, 0.686], ["Ga", 0.9256, 0.3108, 0.8064], ["O", 0.3934, 0.5155, 0.5368], ["O", 0.1372, 0.2998, 0.5773], ["Ga", 0.1869, 0.3201, 0.6342], ["Sc", 0.7145, 0.0813, 0.6743], ["O", 0.8817, 0.0228, 0.698], ["O", 0.7286, 0.4461, 0.8559], ["Sc", 0.9779, 0.1767, 0.7055], ["N", 0.862, 0.8531, 0.9759], ["Sc", 0.3437, 0.4509, 0.818], ["O", 0.543, 0.8912, 0.8919], ["O", 0.2937, 0.4469, 0.6102], ["O", 0.4967, 0.2025, 0.9518], ["N", 0.5083, 0.5682, 0.7972], ["Ga", 0.3476, 0.4145, 0.7122], ["O", 0.0086, 0.2777, 0.6511], ["O", 0.0888, 0.7896, 0.693], ["O", 0.1459, 0.0578, 0.8728], ["Ga", 0.549, 0.2346, 0.5704], ["Ga", 0.8025, 0.5822, 0.5938], ["Sc", 0.0208, 0.7598, 0.5877], ["Ga", 0.2622, 0.8936, 0.5715], ["O", 0.8354, 0.4269, 0.6149], ["O", 0.4815, 0.3798, 0.8585], ["O", 0.5407, 0.1647, 0.6229], ["Ga", 0.4355, 0.7609, 0.8849], ["O", 0.9207, 0.6262, 0.5505], ["Ga", 0.4868, 0.7374, 0.7863], ["O", 0.3799, 0.0543, 0.8798], ["O", 0.4057, 0.8107, 0.8289], ["Ga", 0.4077, 0.0648, 0.6306], ["N", 0.4821, 0.5089, 0.6989], ["O", 0.2122, 0.0183, 0.9563], ["Ga", 0.2874, 0.1366, 0.5157], ["N", 0.3957, 0.8563, 0.4371], ["Ga", 0.409, 0.191, 0.775], ["O", 0.7537, 0.5515, 0.9563], ["Ga", 0.8753, 0.5357, 0.8649], ["Sc", 0.9817, 0.0928, 0.8965], ["O", 0.6998, 0.1627, 0.5537], ["Ga", 0.5578, 0.5226, 0.5234], ["O", 0.5539, 0.7292, 0.9673], ["O", 0.7299, 0.9647, 0.6236], ["O", 0.618, 0.3746, 0.5437], ["O", 0.2308, 0.2266, 0.4733], ["O", 0.2659, 0.17, 0.643], ["Ga", 0.9843, 0.6588, 0.6704], ["O", 0.3846, 0.8826, 0.9885], ["Ga", 0.0683, 0.3413, 0.9009], ["Ga", 0.2613, 0.1109, 0.6984], ["O", 0.6794, 0.7528, 0.4661], ["O", 0.6863, 0.8671, 0.5434], ["O", 0.2712, 0.7909, 0.9028], ["Ga", 0.4907, 0.956, 0.7248], ["Sc", 0.9607, 0.2774, 0.5841], ["O", 0.7171, 0.231, 0.4666], ["Ga", 0.7494, 0.2901, 0.5169], ["O", 0.7809, 0.2301, 0.7956], ["N", 0.3621, 0.9753, 0.6817], ["Sc", 0.5483, 0.7931, 0.5753], ["N", 0.9493, 0.5216, 0.7045], ["Ga", 0.2352, 0.8502, 0.6662], ["O", 0.0181, 0.4993, 0.8949], ["Ga", 0.2864, 0.6357, 0.5161], ["Sc", 0.1005, 0.4383, 0.738], ["Sc", 0.637, 0.2784, 0.8381], ["O", 0.6123, 0.1166, 0.861], ["O", 0.0134, 0.2868, 0.756], ["O", 0.2287, 0.7175, 0.5653], ["O", 0.5459, 0.2889, 0.7814], ["Sc", 0.8026, 0.7527, 0.515], ["O", 0.0339, 0.72, 0.9486], ["Sc", 0.7869, 0.0058, 0.5667], ["Ga", 0.5182, 0.8296, 0.4787], ["O", 0.8954, 0.8004, 0.7489], ["Ga", 0.244, 0.6066, 0.6138], ["O", 0.3006, 0.2535, 0.814], ["O", 0.3484, 0.3537, 0.9909], ["O", 0.434, 0.0256, 0.7758], ["O", 0.4539, 0.7803, 0.7301], ["Ga", 0.5799, 0.5334, 0.8499], ["N", 0.2057, 0.9999, 0.5319], ["O", 0.7235, 0.4277, 0.7459], ["O", 0.8743, 0.3763, 0.4331], ["O", 0.2702, 0.5381, 0.8659], ["O", 0.079, 0.6141, 0.6241], ["O", 0.3189, 0.7035, 0.6537], ["O", 0.6721, 0.6264, 0.5549], ["Ga", 0.881, 0.7999, 0.9188], ["O", 0.8678, 0.8638, 0.4421], ["O", 0.9149, 0.9395, 0.8905], ["N", 0.5054, 0.6086, 0.8941], ["Ga", 0.2526, 0.9586, 0.9052], ["O", 0.0143, 0.2325, 0.9444], ["O", 0.7062, 0.0359, 0.955], ["O", 0.2288, 0.6953, 0.4683], ["O", 0.6644, 0.8982, 0.7002], ["Ga", 0.9943, 0.9088, 0.7191], ["Ga", 0.5811, 0.5218, 0.746], ["O", 0.9984, 0.0437, 0.4711], ["O", 0.3821, 0.3819, 0.4402], ["O", 0.4545, 0.7486, 0.5245], ["Ga", 0.7209, 0.8111, 0.6515], ["Ga", 0.6876, 0.2563, 0.7462], ["O", 0.8996, 0.3642, 0.5317], ["Sc", 0.5621, 0.0598, 0.9199], ["O", 0.8378, 0.6905, 0.8782], ["O", 0.9452, 0.1087, 0.5623], ["Ga", 0.2774, 0.3909, 0.5538], ["Sc", 0.3768, 0.4411, 0.9102], ["O", 0.9677, 0.5686, 0.4674], ["O", 0.2457, 0.5319, 0.9525], ["Ga", 0.0364, 0.0111, 0.5244], ["Ga", 0.4682, 0.6738, 0.6818], ["O", 0.9308, 0.4876, 0.8063], ["Sc", 0.5204, 0.9653, 0.8344], ["O", 0.165, 0.4991, 0.5267]]}, "definitions": "The barrier for holes is the channel's valence edge less the insulator's, and that for electrons is the insulator's conduction edge less the channel's. By our own rule, the glass's valence edge passes over one filled level for every 20 anions, which in oxides usually puts it 0.2 to 0.7 eV under the highest, and with nitrogen can put it further. Its conduction edge passes over up to as many empty levels that are spread over fewer than ten atoms.", "notes_on_the_results": {"why_null": "Most of this design's stacks have no gap, so charge can cross their interfaces and pin the line-up. The mean barriers are left null, as are those of each stack with no gap."}, "run_times": ["r²SCAN and HSE06 on the channel's crystal in our DFT code (8 atoms): 26 s on 16 vCPUs (Intel Xeon).", "melt, quench and vibrations of the glass with PET-MAD, 6 runs (119 atoms): 2,604 to 2,888 s each on 4 vCPUs (AMD EPYC).", "r²SCAN relaxation of the glass in our DFT code, 6 runs (119 atoms): 227 to 955 s each on 16 vCPUs (AMD EPYC, Intel Xeon).", "levels of the glass in our DFT code, once with HSE06 and twice with dielectric-dependent PBE0, 6 runs (119 atoms): 336 to 1,006 s each on 16 vCPUs (AMD EPYC, Intel Xeon).", "melt and quench of the insulator on the channel with PET-MAD, 10 runs (232 atoms): 1,165 to 1,618 s each on 16 vCPUs (AMD EPYC).", "r²SCAN relaxation of the stack in our DFT code, 10 runs (232 atoms): 124 to 445 s each on 16 vCPUs (AMD EPYC, Intel Xeon)."]}